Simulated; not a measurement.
{"formula": "K2Sn(SO4)2", "space_group": "R-3m", "property": "band gap", "method": {"name": "HSE06, without phonons or spin–orbit coupling, but for the values that name the coupling", "program": "dft", "known_error": "In our tests on crystals other than halides to which it gave 4 to 6 eV, HSE06 missed 14 measured band gaps by 0.4 eV on average, nearly always too narrow, and 28 edges of absorption by as much, either way."}, "notes": ["HSE06's band edges were sought on its k-mesh, at points where the ground state's bands lie at or near their edges, and where its own levels pointed to a narrower gap. So a place that symmetry doesn't fix is usually taken from those bands, and is only rough.", "The change that spin–orbit coupling makes to the gap is from HSE06 made self-consistent with it.", "Coordinates of k are in the reciprocal axes of the conventional cell."], "structure": {"cell": {"a": 5.473, "c": 20.696}, "sites": [["K", "6c", 0, 0, 0.2014], ["Sn", "3a", 0, 0, 0], ["S", "6c", 0, 0, 0.4007], ["O", "6c", 0, 0, 0.3297], ["O", "18h", 0.1478, 0.8522, 0.5747]], "relaxed_in": "r²SCAN", "starting_structure": "a calculated one, made by putting other elements into a structure from the Materials Project or the Crystallography Open Database and relaxing it with the learned potential PET-OMat"}, "values": {"band_gap_eV": 5.23, "gap_type": "indirect", "valence_top_at": "near k = (0.34, 0.34, 0)", "conduction_bottom_at": "zone-boundary point k = (0.5, 0, 0.5)", "least_direct_gap_eV": 5.44, "least_direct_gap_at": "zone-boundary point k = (0.5, 0, 0.5)", "band_gap_with_spin_orbit_eV": 5.17, "least_direct_gap_with_spin_orbit_eV": 5.37}, "ground_state": {"method": "r²SCAN", "program": "dft", "energy_above_hull_meV_per_atom": 38, "band_gap_eV": 4.41, "band_gap_with_spin_orbit_eV": 4.34, "magnetic_order": "none"}, "run_times": {"this_property": ["HSE06 single point with band energies, 2 runs (13 atoms): 8 s (25 k-points, bands at 2 k-points) and 14 s (36 k-points, bands at 4 k-points) on 16 vCPUs (AMD EPYC).", "HSE06+SOC single point with band energies (13 atoms, 25 k-points, bands at 2 k-points): 84 s on 16 vCPUs (AMD EPYC).", "Together these used 28 vCPU-minutes."]}}